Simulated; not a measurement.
{"subject": "Diffusion of one Co adatom on Mo(110) with Zn in a quarter of its top layer", "series": ["Adatoms on Mo(110) with Zn in a quarter of its top layer, in which the adatom changes", "Co adatoms on Mo(110), with a solute in a quarter of its top layer, in which the solute changes"], "substrate": "The cell has Mo₆₀Zn₄ and one adatom, in 10.89 × 10.89 Å at 109°, and is 22.2 Å high. It was cut from the bcc crystal (a = 3.143 Å in r²SCAN+rVV10), with close-packed rows along x, and its lowest 32 atoms are held. The added element's arrangement is a chosen model, p(2×2), and wasn't compared with others, such as mixed, clustered or misfitted ones. The clean slab was relaxed in each semilocal method, also from one random shake, which found nothing lower by over 0.02 eV. No other reconstruction was tried, whatever the real face does.", "method": {"r²SCAN+rVV10": "Plane-wave PAW in the DFT code, with a cutoff of 510 eV (the middle of a smooth one), 3 × 3 k-points centred on Γ, Gaussian smearing of 0.15 eV extrapolated to zero, and a dipole correction. Spin is collinear, with a free moment. Each site and saddle is converged to 0.03 eV/Å on DFT's own forces, and each saddle's DFT curvature along its path is negative or nearly zero, unless a doubt says otherwise. Forces had an SCF tolerance of 1e-6 eV an atom, which is looser than the default. Each energy had the default, and the program's search for lower electronic states.", "PBEsol": "Converged in the same way at its own lattice constant (-0.4%), with a cutoff of 420 eV. Its points began at r²SCAN+rVV10's, and it had no search of its own for other sites or paths.", "RPBE": "Converged in the same way at its own lattice constant (+1.0%), with a cutoff of 420 eV. Its points began at r²SCAN+rVV10's, and it had no search of its own for other sites or paths.", "search": "The learned potential PET-OMat-S v1.0.0, corrected to this case's 27 r²SCAN+rVV10 points, proposed the structures. From 14 unlike places it found 2 sites and traced 4 paths between sites, and 5 exchanges with one surface atom, of which DFT followed the lowest if it came within about 0.6 eV of the hops. Every energy here is DFT's, but which sites a saddle joins, and the stability of each point in other directions, rest on that corrected potential.", "left_out": "The energies have no zero-point or thermal part, and no spin–orbit coupling. The cell is neutral, and the surface has no defects but those named."}, "known_errors": ["No measurement on a strained, capped, alloyed or partly covered metal was compared. Against 87 measured barriers on flat faces, mostly of metals, r²SCAN+rVV10's median error is 26% (0.08 eV), more often too high than too low, which misses our mark of 20%. Between cases that share an adatom or a substrate and differ by over 0.1 eV, it has the right order in 169 of 186 pairs, with a mean error of 47% of the mean difference. The measurements have errors too, and those of different laboratories sometimes differ severalfold. On the 67 that all three have, the median errors are 25% in r²SCAN+rVV10, 26% in PBEsol and 19% in RPBE.", "Against 26 measured adsorption energies of metal atoms, nearly all on metals, r²SCAN+rVV10's median error is 26% (0.53 eV; always guessing the measured median gives 15%), and it binds too strongly in 21. That misses our mark of 10%.", "A harder search from other starts, begun on another potential, was made for 24 random cases of this sort. It changed none of 31 barriers by over 0.03 eV, and 2 more had a value in only one of the searches. Rearranged structures are only met by chance, and it met one over 0.1 eV below the usual search's lowest in 1 of those cases. In one its lowest site was 1.6 eV (20%) higher.", "In 15 random cases on flat metals, two more layers with a finer k-mesh and more vacuum changed barriers by a mean of 0.01 eV (2% of their mean size) and at most 0.03 eV, and adsorption energies by a mean of 0.04 eV (1% or less of their mean size) and at most 0.14 eV. In 1 case the larger cell gave no barrier. In one more the two cells' lowest sites were unlike structures, 2.8 eV apart.", "In 11 random cases on flat metals, a wider cell changed barriers by a mean of 0.01 eV (3% of their mean size) and at most 0.07 eV, and adsorption energies by a mean of 0.04 eV (1% of their mean size) and at most 0.11 eV. In one more the two cells' lowest sites were unlike structures, 1.1 eV apart."], "meanings": "An adsorption energy is from the clean slab and the free atom, and is negative where the atom binds. A barrier for hopping is the highest saddle on the lowest route that was found from the adatom's lowest site to a copy of it, less that site's energy. A structure counts as rearranged, and not as a site, if an atom of the slab has left its place, or if the adatom lies over 2 Å below where it would touch the slab from above (by covalent radii). In an exchange the adatom takes a surface atom's place, and that atom becomes the adatom. Its barrier also counts from the lowest site.", "energies_eV": {"barrier for hopping, in the easiest direction": {"r²SCAN+rVV10": 0.638, "PBEsol": 0.905, "RPBE": 0.818}, "barrier for exchange with a surface atom": {"r²SCAN+rVV10": 0.788, "PBEsol": 0.744, "RPBE": 0.762}, "adsorption energy": {"r²SCAN+rVV10": -4.098, "PBEsol": -5.052, "RPBE": -3.804}}, "agreement_between_methods": ["The barrier for hopping spans 0.267 eV among these 3 methods, or 34% of their mean size.", "The adsorption energy spans 1.248 eV among these 3 methods, or 29% of their mean size.", "Of the easiest hop and exchange, the easiest hop is lower in r²SCAN+rVV10, while exchange is lower in PBEsol and RPBE.", "They agree on the sign of each energy that more than one of them gives."], "rates_per_second": {"about": "At 25, 100, 250 and 400 °C, for crossing one copy of that saddle from the site that its barrier counts from, by transition-state theory with no tunnelling or recrossing. Every method takes r²SCAN+rVV10's prefactors, which treat the adatom alone, on a held slab, as a quantum harmonic oscillator. The prefactors haven't been checked against measurements, and an error of 0.1 eV in a barrier changes a rate 49-fold at 25 °C and 5.6-fold at 400 °C.", "hopping, in the easiest direction": {"prefactor": "2.4e12, 2.4e12, 2.4e12, 2.4e12 (from vibrations of 2.2, 3.9 and 5.7 THz at the site, and 3.9 and 5.2 THz across the saddle)", "r²SCAN+rVV10": "4.0e1, 5.8e3, 1.7e6, 4.0e7", "PBEsol": "1.2e-3, 1.4e0, 4.6e3, 4.0e5", "RPBE": "3.6e-2, 2.1e1, 3.1e4, 1.8e6", "fastest_over_slowest": "3.3e4, 4.0e3, 3.7e2, 1.0e2"}, "exchange with a surface atom": {"prefactor": "2.4e12, 2.4e12, 2.4e12, 2.4e12 (assumed to be that for hopping in the easiest direction, so these rates may be tenfold off or more)", "r²SCAN+rVV10": "1.2e-1, 5.5e1, 6.1e4, 3.0e6", "PBEsol": "6.4e-1, 2.1e2, 1.6e5, 6.4e6", "RPBE": "3.2e-1, 1.2e2, 1.1e5, 4.7e6", "fastest_over_slowest": "5.5, 3.9, 2.7, 2.1"}}, "routes_in_r²SCAN+rVV10": {"barrier for hopping, in the easiest direction": "Routes of this height span the whole plane. On the corrected potential one of them has 2 moves, of 2.6 and 2.9 Å, and advances by (-1.8, 5.1) Å.", "barrier for exchange with a surface atom": "On the corrected potential the Zn atom that is pushed out ends 2.8 Å from where the adatom was."}, "sites_and_saddles_in_r²SCAN+rVV10": {"lowest site": {"place": "a long bridge (the lattice's own site)", "nearest_neighbours_A": "2 Mo at 2.38, 1 Mo at 2.68", "height_over_the_clean_slab's_outermost_atom_A": 1.52, "most_displaced_atom_of_the_slab": "Zn, by 0.12 Å", "adatom's_Bader_charge_e": -0.27, "adatom's_Hirshfeld_moment_muB": 1.93, "cell's_moment_muB": 2.39, "change_in_the_work_function_eV": -0.16, "atoms_around_the_adatom_A": "Co 0.00 0.00 0.00; Mo 1.10 1.23 -1.71; Mo -0.79 -1.45 -1.71; Mo -1.70 1.20 -1.69; Zn 1.92 -1.36 -1.41; Mo 0.19 -0.14 -3.79; Zn 0.16 3.78 -1.52; Zn -3.51 -1.41 -1.52"}, "saddle of the hop": {"energy_over_the_lowest_site_eV": 0.638, "place": "a short bridge", "nearest_neighbours_A": "1 Mo at 2.34, 1 Zn at 2.37", "height_over_the_clean_slab's_outermost_atom_A": 1.71, "most_displaced_atom_of_the_slab": "Zn, by 0.17 Å", "adatom's_Bader_charge_e": -0.09, "adatom's_Hirshfeld_moment_muB": 2.13, "cell's_moment_muB": 2.17, "change_in_the_work_function_eV": -0.19, "adatom's_rough_share_of_the_motion_along_the_path": 0.93, "atoms_around_the_adatom_A": "Co 0.00 0.00 0.00; Mo -1.34 0.07 -1.92; Zn 1.53 0.06 -1.81; Mo -0.41 -2.46 -1.88; Mo 0.46 2.57 -1.87; Mo 2.31 -2.52 -1.91; Mo -2.25 2.63 -1.90"}, "saddle of the exchange": {"energy_over_the_lowest_site_eV": 0.788, "nearest_neighbours_A": "1 Zn at 2.29, 1 Mo at 2.41, 2 Mo at 2.45", "height_over_the_clean_slab's_outermost_atom_A": 0.85, "most_displaced_atom_of_the_slab": "Zn, by 1.51 Å, with its neighbours 1 Co at 2.29, 1 Mo at 2.58, 2 Mo at 2.64 Å", "adatom's_Bader_charge_e": -0.34, "adatom's_Hirshfeld_moment_muB": 1.67, "cell's_moment_muB": 1.27, "change_in_the_work_function_eV": 0.12, "adatom's_rough_share_of_the_motion_along_the_path": 0.5, "atoms_around_the_adatom_A": "Co 0.00 0.00 0.00; Zn 1.32 1.86 0.21; Mo -1.25 -1.77 -1.05; Mo -1.97 1.01 -1.05; Mo 1.61 -1.52 -1.05; Mo -0.22 -0.31 -3.11; Mo -0.28 3.55 -1.04; Mo 3.44 0.92 -1.04; Mo 2.47 -0.26 -3.14; Mo -1.07 2.24 -3.14; Mo 1.61 2.28 -3.12"}, "end of the exchange": {"nearest_neighbours_A": "1 Zn at 2.34, 1 Mo at 2.48, 2 Mo at 2.58, 1 Mo at 2.60, 2 Mo at 2.79, 2 Mo at 2.92", "height_over_the_clean_slab's_outermost_atom_A": -0.34, "most_displaced_atom_of_the_slab": "Zn, by 1.99 Å, with its neighbours 1 Co at 2.34, 1 Mo at 2.63, 2 Mo at 2.81 Å", "place": "in the place of the atom that it pushed out", "adatom's_Bader_charge_e": -0.43, "adatom's_Hirshfeld_moment_muB": 1.56, "cell's_moment_muB": 1.7, "change_in_the_work_function_eV": -0.07, "atoms_around_the_adatom_A": "Co 0.00 0.00 0.00; Zn 0.79 1.12 1.90; Mo -0.86 -1.21 -1.99; Mo 0.99 -2.38 0.15; Mo -2.57 0.14 0.15; Mo 0.99 1.41 -1.95; Mo 2.78 0.10 0.19; Mo -0.83 2.66 0.19; Mo 1.84 -1.16 -1.94; Mo -1.71 1.35 -1.94; Mo -1.76 -2.49 0.11; Mo 1.91 2.71 0.14; Mo 0.07 0.10 -4.18"}, "other site 1": {"energy_over_the_lowest_site_eV": 0.071, "place": "a long bridge (the lattice's own site)", "nearest_neighbours_A": "1 Zn at 2.38, 1 Mo at 2.39, 2 Mo at 2.63", "height_over_the_clean_slab's_outermost_atom_A": 1.4, "most_displaced_atom_of_the_slab": "Zn, by 0.29 Å", "adatom's_Bader_charge_e": -0.23, "adatom's_Hirshfeld_moment_muB": 1.94, "cell's_moment_muB": 1.89, "change_in_the_work_function_eV": -0.11, "atoms_around_the_adatom_A": "Co 0.00 0.00 0.00; Zn 1.08 1.53 -1.46; Mo -1.02 -1.45 -1.60; Mo -1.71 1.26 -1.56; Mo 1.76 -1.19 -1.56; Mo 0.00 -0.01 -3.71; Mo -3.65 -1.30 -1.60; Mo -0.01 -3.88 -1.60"}}, "clean_surface": {"work_function_eV": {"r²SCAN+rVV10": 4.56, "PBEsol": 4.55, "RPBE": 4.29}, "top_layer's_d_band_centre_from_the_Fermi_level_eV": {"r²SCAN+rVV10": {"Mo": -0.16, "Zn": -6.75}}}, "free_atom": {"moment_muB": {"r²SCAN+rVV10": 3.0, "PBEsol": 3.0, "RPBE": 3.0}}, "run_times": ["r²SCAN+rVV10 relaxation of a bulk metal in the DFT code (1 atoms): 9 s on 8 vCPUs (AMD EPYC).", "r²SCAN+rVV10 relaxation of a clean slab (64 atoms): 408 s on 16 vCPUs (AMD EPYC).", "search for sites and paths on the learned potential PET-OMat-S v1.0.0 (65 atoms): 354 s on 8 vCPUs (AMD EPYC).", "r²SCAN+rVV10 single points that steer the search in the DFT code, 8 runs (65 atoms): 14 to 22 s each on one H100.", "search for sites and paths on the learned potential PET-OMat-S v1.0.0, corrected to the DFT points so far, 3 runs (65 atoms): 189 to 357 s each on 8 vCPUs (AMD EPYC, Intel Xeon).", "r²SCAN+rVV10 points that settle a minimum, and its search for lower states, in the DFT code, 3 runs (65 atoms): 40 to 50 s each on one H100.", "r²SCAN+rVV10 points that settle a saddle, and its search for lower states, in the DFT code, 2 runs (65 atoms): 55 to 89 s each on one H100.", "r²SCAN+rVV10 single point of a clean slab, with the search for lower states, in the DFT code (64 atoms): 32 s on one H100.", "r²SCAN+rVV10 states of a free atom in the DFT code (1 atoms): 152 s on 8 vCPUs (AMD EPYC).", "r²SCAN+rVV10 single points for the adatom's vibrations in the DFT code, 2 runs (65 atoms): 46 to 81 s each on one H100.", "PBEsol relaxation of a bulk metal in the DFT code (1 atoms): 7 s on 8 vCPUs (AMD EPYC).", "PBEsol relaxation of a clean slab, 2 runs (64 atoms): 37 to 331 s each on 16 vCPUs (AMD EPYC).", "PBEsol single point of a clean slab, with the search for lower states, in the DFT code (64 atoms): 362 s on 16 vCPUs (AMD EPYC).", "PBEsol states of a free atom in the DFT code (1 atoms): 26 s on 8 vCPUs (AMD EPYC).", "PBEsol points that settle a minimum, and its search for lower states, in the DFT code, 2 runs (65 atoms): 35 to 37 s each on one H100.", "PBEsol points that settle a saddle, and its search for lower states, in the DFT code, 2 runs (65 atoms): 46 to 52 s each on one H100.", "RPBE relaxation of a bulk metal in the DFT code (1 atoms): 7 s on 8 vCPUs (AMD EPYC).", "RPBE relaxation of a clean slab, 2 runs (64 atoms): 33 to 485 s each on 16 vCPUs (AMD EPYC).", "RPBE single point of a clean slab, with the search for lower states, in the DFT code (64 atoms): 499 s on 16 vCPUs (Intel Xeon).", "RPBE states of a free atom in the DFT code (1 atoms): 30 s on 8 vCPUs (AMD EPYC).", "RPBE points that settle a minimum, and its search for lower states, in the DFT code, 2 runs (65 atoms): 28 to 40 s each on one H100.", "RPBE points that settle a saddle, and its search for lower states, in the DFT code, 2 runs (65 atoms): 33 to 38 s each on one H100."]}